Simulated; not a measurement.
{"material": "amorphous Co₄₄Fe₂₀Si₁₉B₁₇", "nominal_atomic_percent": {"B": 17.0, "Co": 44.0, "Fe": 20.0, "Si": 19.0}, "how_its_cells_were_made": "The learned potential PET-OMat-S 1.0 cooled 4 melts of about 100 atoms (starting temperature 2600 to 2800 K) at 72 to 77 K/ps, with its pressure corrected to DFT's, to 45% of their starting temperature, and then to 300 K in a few ps. VASP, in r²SCAN at one k-point, with collinear spin from a ferromagnetic start, then relaxed each glass's atoms and volume at 0 K. So fast a quench leaves more disorder than a real glass has, and the composition may really crystallise or unmix.", "cell": "Number 3 of 4. One cell's values scatter about the glass's.", "atoms_in_the_cell": {"B": 17, "Co": 43, "Fe": 20, "Si": 19}, "structure": {"method": "A learned potential's quench, relaxed in r²SCAN by VASP.", "cubic_cell_side_angstrom": 10.014, "positions_angstrom": {"B": [[8.88, 2.22, 7.91], [6.82, 5.05, 6.64], [1.79, 4.83, 7.64], [2.32, 8.81, 2.59], [1.57, 6.51, 9.56], [7.69, 0.81, 4.18], [9.88, 3.1, 4.63], [3.81, 2.2, 6.65], [6.31, 9.89, 1.59], [5.39, 0.62, 8.73], [0.38, 1.77, 8.68], [1.24, 0.43, 7.66], [4.66, 5.97, 9.57], [4.84, 7.44, 0.52], [8.81, 7.93, 2.09], [8.76, 9.45, 4.72], [6.26, 1.48, 5.02]], "Co": [[9.15, 0.15, 8.25], [2.5, 6.19, 5.81], [7.78, 2.83, 4.22], [2.22, 2.28, 8.03], [9.63, 3.25, 2.35], [2.22, 0.45, 3.73], [8.72, 2.11, 9.98], [7.09, 3.57, 1.77], [4.71, 2.6, 8.4], [1.83, 2.73, 3.14], [4.86, 9.48, 0.28], [5.7, 7.57, 8.74], [2.29, 6.68, 3.13], [7.01, 1.75, 8.11], [5.24, 0.81, 6.59], [0.63, 4.41, 6.11], [0.29, 1.95, 6.49], [0.16, 3.8, 8.49], [3.36, 4.11, 6.8], [9.25, 9.42, 0.77], [9.06, 4.92, 4.09], [6.75, 7.95, 1.14], [1.27, 7.84, 1.15], [6.52, 5.35, 4.58], [7.15, 9.96, 9.72], [6.07, 1.24, 3.04], [0.99, 5.19, 0.95], [4.16, 1.92, 4.61], [4.49, 9.48, 4.46], [0.36, 8.72, 3.33], [3.46, 0.17, 8.27], [9.69, 1.23, 3.98], [1.84, 8.39, 7.21], [5.5, 4.97, 8.14], [4.41, 7.04, 4.46], [7.81, 9.39, 2.85], [8.09, 1.03, 6.1], [4.86, 4.13, 0.5], [4.31, 8.29, 6.69], [3.73, 4.51, 4.22], [3.2, 6.26, 0.77], [3.17, 6.37, 8.17], [4.14, 8.04, 2.23]], "Fe": [[6.63, 7.17, 6.52], [8.89, 8.26, 6.63], [1.31, 2.69, 0.56], [0.53, 9.72, 5.69], [0.48, 7.02, 5.14], [2.78, 0.45, 6.09], [2.98, 8.32, 9.54], [5.82, 3.23, 6.21], [8.32, 3.57, 6.41], [1.37, 0.31, 9.73], [8.28, 7.38, 4.3], [5.11, 5.64, 2.41], [5.89, 1.78, 0.57], [6.78, 5.71, 0.3], [6.69, 9.21, 5.16], [8.05, 5.65, 8.28], [4.0, 2.52, 2.15], [2.84, 4.23, 9.36], [0.49, 6.36, 7.73], [9.11, 6.73, 0.47]], "Si": [[8.69, 5.88, 6.09], [5.65, 3.43, 3.62], [0.39, 8.31, 9.03], [0.04, 6.4, 2.69], [6.16, 7.84, 3.37], [7.66, 5.85, 2.47], [2.14, 2.73, 5.4], [3.46, 1.6, 0.06], [0.78, 0.76, 1.98], [4.12, 0.28, 2.31], [7.95, 7.94, 8.99], [4.75, 5.74, 6.2], [6.84, 3.57, 9.33], [2.45, 8.37, 4.85], [2.85, 4.46, 2.0], [6.81, 9.43, 7.46], [8.95, 4.38, 0.38], [8.15, 1.45, 2.05], [1.35, 4.81, 4.05]]}}, "density": {"method": "The volume that VASP's r²SCAN gave after the learned potential's quench.", "known_error": "Against 31 measured amorphous metals it was 3% high on average, and its root-mean-square error in a change was 9%.", "g_per_cm3": 7.22}}